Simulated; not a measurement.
{"layers_of": "acac", "formula": "C5H7O2", "series": "Only the coverage changes.", "abbreviations": {"acac": "acetylacetonate, C5H7O2"}, "face": "MnP-type RhSi(011)", "about": "Part of a network of reactions for the thermal atomic layer deposition of RhSi on itself. The slab was cut from the crystal at rev-vdW-DF2's lattice (a = 5.570, b = 3.107, c = 6.393 Å), and is 7.0 Å thick, with its lowest 50% of atoms held and Si outermost. In rev-vdW-DF2 it had the lowest surface energy of 38 endings of 9 low-index faces that aren't polar, each in its smallest cell, at chemical potentials midway between those of the film's equilibria with its two neighbouring solids. In rev-vdW-DF2's tests of this slab with Cl, CO and an adatom, a finer k-mesh than the energies' moved an energy of adsorption by up to 0.02 eV (1.2%), and more held layers by 0.05 eV (3.8%), where the percentages are of those energies' mean size. The film is taken to be this form of the crystal, though it may grow in another, or be amorphous.", "method": "Plane-wave PAW DFT in our DFT code. rev-vdW-DF2 made the structures and vibrations, from starts that learned potentials proposed, and r²SCAN+rVV10, optB88-vdW and RPBE are single points on those structures. optB88-vdW is close kin to rev-vdW-DF2, so their agreement shows little. RPBE has no dispersion, so it binds large fragments too weakly, to the slab and to each other. A star marks what is adsorbed. Energies are electronic, with no zero-point energy unless they say so. PET-MAD ran with D3 dispersion. The slab is Rh48Si48, with its lowest 48 atoms held, in a cell of 1.58 nm² by 27.5 Å, with a dipole correction. Its k-mesh is 2×2 shifted for structures and 2×2 shifted for energies, which are extrapolated from a Gaussian smearing of 0.2 eV. Each energy had a search for lower electronic states. rev-vdW-DF2's also tested for a magnet, and the other methods have spin only where it found one. Each layer is the lowest that was found with every copy whole and touching the slab, and with no atom of the slab over about 1.8 Å from its site. It has to repeat with the cell, so an order that doesn't fit is missed. Copies may not come within bonding distance, of about 1.25 single bonds, except by metal, Si or B atoms, or as bare P. Nothing here tests a layer against breaking up, or against a compound of the film. The cell holds only a few copies, and some counts can't pack evenly in it. So where the binding jumps, and by how much, depends on the cell as well as on the ligand. ", "known_errors": ["Against 9 binding energies of H, O and small molecules on Ru, Rh and Ir, derived from measurements, the mean absolute error was 0.33 eV (29% of the mean size) in rev-vdW-DF2, 0.49 (43%) in r²SCAN+rVV10, 0.33 (29%) in optB88-vdW and 0.29 (25%) in RPBE. In rev-vdW-DF2, all of them were too strong. RPBE's error is mostly that of NH₃ and two alkanes, which it binds too weakly or not at all. In rev-vdW-DF2, 7 differences between them of over 0.2 eV (0.61 on average) were 25% off, and 100% had the right sign. So rev-vdW-DF2 missed our pass mark (0.2 eV and 25%, with differences under 50% off and 85% right in sign). Trends between faces are barely tested. No measured case had a halogen, a precursor or a large ligand, or was on Mo or a compound.", "Against the 7 densest layers seen in vacuum on Ru and Rh, the mean absolute error was 0.10 of a layer (17% of the mean size) in rev-vdW-DF2, 0.14 (23%) in r²SCAN+rVV10, 0.10 (17%) in optB88-vdW and 0.08 (14%) in RPBE. Ours end where one more molecule binds by under 30 kT, partly at assumed temperatures, and Cl's and Br's were 56% and 31% too dense in rev-vdW-DF2, though slow sticking may limit the measured ones. Against 2 measured falls of binding with coverage on Ru, the mean absolute error was 0.18 eV (41% of the mean size) in rev-vdW-DF2, 0.15 (34%) in r²SCAN+rVV10, 0.18 (40%) in optB88-vdW and 0.07 (16%) in RPBE. So rev-vdW-DF2 met our pass mark (20% in the layers, and 0.2 eV and 50% in the falls). No measured case was of a large ligand, or on Mo or a compound.", "For 42 random fragments and faces, a search twice as long from another seed differed by 0.010 eV a copy on average over 216 counts (4% of their mean change with coverage), and 0.24 at worst, where no atom of the slab had moved by over 0.8 Å. Where one had, it was 0.037 eV a copy on average over 69 counts (11% of their mean change with coverage), and 0.23 at worst.", "In 54 random cases with no spin in the narrower cells, VASP's r²SCAN+rVV10 gave the changes in a copy's mean energy with coverage within 0.011 eV of this program's on average (2.4% of their mean size), and 0.05 eV at worst."], "search": "At each count the learned potential PET-MAD began 80 to 96 relaxations, of ordered and random arrangements and of changes to the lowest. Another learned potential also ranked the lowest, with short anneals. DFT relaxed up to 5 of each count, and a lower one may exist.", "reaction": "5 CH4(g) + 2 H2O(g) → acac* + 8.5 H2(g)", "how_to_read": "A further copy's energy is the mean for those added since the row before. Structures have z from the clean slab's highest atom, and leave out H. Distances between copies leave out H.", "clean_face_in_rev-vdW-DF2": {"sides_Å": [[13.22, 0.0], [-5.57, 11.98]], "repeats_of_its_smallest_cell": 4, "work_function_eV": 4.84, "highest_atoms_Å": "Si 11.71 0.80 -1.38; Si 7.02 3.80 -1.38; Si -2.37 9.79 -1.38; Si 2.32 6.80 -1.38; Si 4.75 9.46 -1.38; Si 5.62 0.48 -1.38; Si 9.45 6.47 -1.38; Si 0.93 3.47 -1.38; Rh 2.45 9.17 -0.78; Rh 3.32 0.18 -0.78; Rh 7.15 6.17 -0.78; Rh -1.38 3.18 -0.78; Rh 7.72 1.59 -0.78; Rh 3.02 4.59 -0.78; Rh 6.85 10.58 -0.78; Rh -1.67 7.58 -0.78; Rh 4.15 11.64 -0.54; Rh 5.02 2.65 -0.54; Rh 8.85 8.64 -0.54; Rh 0.33 5.65 -0.54; Rh 4.55 7.17 -0.54; Rh -0.15 10.17 -0.54; Rh 9.24 4.18 -0.54; Rh 0.72 1.18 -0.54; Si 9.94 1.96 0.00; Si 5.25 4.96 0.00; Si -4.14 10.95 0.00; Si 0.55 7.96 0.00; Si 1.85 11.34 0.00; Si 2.72 2.35 0.00; Si 6.54 8.35 0.00; Si -1.97 5.35 0.00"}, "layers": [{"copies": 1, "per_nm²": 0.6, "each_further_copy_eV": {"rev-vdW-DF2": 3.7, "r²SCAN+rVV10": 4.18, "optB88-vdW": 3.45, "RPBE": 5.53, "range": "2.08 eV, 49% of their mean size (0.73 eV without RPBE)", "signs": "agree"}, "in_rev-vdW-DF2": {"copies_by_their_bonds": {"O to 1 Si (×2)": 1}, "bonds_to_the_slab_Å": {"O–Si": "1.75 to 1.76"}, "mean_bader_charge_e": -0.99, "work_function_eV": 4.0, "largest_move_of_a_slab_atom_Å": 0.21, "structure_Å": "C 5.60 0.65 2.84; C 7.06 0.76 2.56; O 7.60 -0.23 1.88; C 7.82 1.80 3.10; C 9.17 2.14 2.91; C 9.85 3.09 3.84; O 9.92 1.74 1.92"}}, {"copies": 2, "per_nm²": 1.3, "each_further_copy_eV": {"rev-vdW-DF2": 3.67, "r²SCAN+rVV10": 4.18, "optB88-vdW": 3.44, "RPBE": 6.13, "range": "2.69 eV, 62% of their mean size (0.74 eV without RPBE)", "signs": "agree"}, "mean_of_all_copies_eV": {"rev-vdW-DF2": 3.69, "r²SCAN+rVV10": 4.18, "optB88-vdW": 3.44, "RPBE": 5.83}, "in_rev-vdW-DF2": {"copies_by_their_bonds": {"C to 1 Rh and 1 Si; O to 1 Si (×2)": 1, "O to 1 Si (×2)": 1}, "bonds_to_the_slab_Å": {"C–Rh": "2.29", "C–Si": "2.42", "O–Si": "1.71 to 1.77"}, "to_the_nearest_other_copy_Å": "3.50", "mean_bader_charge_e": -1.23, "work_function_eV": 4.0, "largest_move_of_a_slab_atom_Å": 0.24, "structure_Å": "C 8.88 6.33 2.15; C 9.45 5.00 1.70; O 10.85 5.05 1.82; C 8.68 3.86 2.15; C 9.05 2.55 2.44; C 8.20 1.67 3.29; O 10.13 1.96 1.93; C 0.72 3.68 2.73; C 1.13 2.29 2.38; O 2.35 2.19 1.88; C 0.29 1.21 2.68; C 0.47 -0.17 2.59; C -0.52 -1.09 3.22; O 1.43 -0.78 1.93"}}, {"copies": 3, "per_nm²": 1.9, "each_further_copy_eV": {"rev-vdW-DF2": 3.75, "r²SCAN+rVV10": 4.3, "optB88-vdW": 3.41, "RPBE": 5.91, "range": "2.50 eV, 58% of their mean size (0.89 eV without RPBE)", "signs": "agree"}, "mean_of_all_copies_eV": {"rev-vdW-DF2": 3.71, "r²SCAN+rVV10": 4.22, "optB88-vdW": 3.43, "RPBE": 5.86}, "in_rev-vdW-DF2": {"copies_by_their_bonds": {"O to 1 Si (×2)": 2, "C to 1 Rh; O to 1 Si (×2)": 1}, "bonds_to_the_slab_Å": {"C–Rh": "2.29", "O–Si": "1.71 to 1.78"}, "to_the_nearest_other_copy_Å": "3.40 to 3.42", "mean_bader_charge_e": -1.23, "work_function_eV": 3.69, "largest_move_of_a_slab_atom_Å": 0.23, "structure_Å": "C 8.82 6.25 2.13; C 9.44 4.93 1.71; O 10.85 5.07 1.81; C 8.81 3.80 2.39; C 9.25 2.53 2.62; C 8.63 1.64 3.65; O 10.24 1.94 1.92; C -0.41 12.39 2.63; C 0.18 11.04 2.35; O 1.43 11.04 1.91; C -0.50 9.90 2.79; C -0.15 8.54 2.76; C -0.79 7.57 3.70; O 0.70 8.00 1.92; C 0.71 3.68 2.67; C 1.13 2.30 2.34; O 2.37 2.19 1.87; C 0.29 1.21 2.64; C 0.48 -0.17 2.57; C -0.52 -1.09 3.18; O 1.47 -0.78 1.93"}}, {"copies": 4, "per_nm²": 2.5, "each_further_copy_eV": {"rev-vdW-DF2": 3.64, "r²SCAN+rVV10": 4.21, "optB88-vdW": 3.34, "RPBE": 6.28, "range": "2.94 eV, 67% of their mean size (0.87 eV without RPBE)", "signs": "agree"}, "mean_of_all_copies_eV": {"rev-vdW-DF2": 3.69, "r²SCAN+rVV10": 4.22, "optB88-vdW": 3.41, "RPBE": 5.96}, "in_rev-vdW-DF2": {"copies_by_their_bonds": {"O to 1 Si (×2)": 2, "C to 1 Rh and 1 Si; O to 1 Si (×2)": 2}, "bonds_to_the_slab_Å": {"C–Rh": "2.28", "C–Si": "2.43", "O–Si": "1.71 to 1.77"}, "to_the_nearest_other_copy_Å": "3.29", "mean_bader_charge_e": -1.28, "work_function_eV": 3.6, "largest_move_of_a_slab_atom_Å": 0.22, "structure_Å": "C 8.99 6.46 2.58; C 9.58 5.11 2.28; O 10.84 5.13 1.87; C 8.89 3.96 2.70; C 9.26 2.61 2.72; C 8.63 1.66 3.68; O 10.14 2.05 1.91; C -0.41 12.44 2.58; C 0.18 11.10 2.28; O 1.45 11.12 1.87; C -0.49 9.95 2.72; C -0.12 8.60 2.73; C -0.73 7.64 3.70; O 0.75 8.03 1.91; C 4.16 9.27 2.13; C 4.76 7.95 1.69; O 6.16 8.03 1.81; C 4.05 6.81 2.25; C 4.46 5.52 2.53; C 3.75 4.65 3.50; O 5.51 4.93 1.92; C 0.34 3.28 2.13; C 0.93 1.96 1.69; O 2.34 2.04 1.81; C 0.22 0.82 2.25; C 0.64 -0.47 2.53; C -0.09 -1.34 3.50; O 1.68 -1.06 1.92"}}, {"copies": 5, "per_nm²": 3.2, "each_further_copy_eV": {"rev-vdW-DF2": 5.19, "r²SCAN+rVV10": 5.7, "optB88-vdW": 4.69, "RPBE": 7.27, "range": "2.58 eV, 45% of their mean size (1.01 eV without RPBE)", "signs": "agree"}, "mean_of_all_copies_eV": {"rev-vdW-DF2": 3.99, "r²SCAN+rVV10": 4.51, "optB88-vdW": 3.66, "RPBE": 6.22}, "in_rev-vdW-DF2": {"copies_by_their_bonds": {"O to 1 Si (×2)": 2, "O to 1 Rh; O to 1 Si": 1, "C to 1 Rh; O to 1 Si (×2)": 1, "O to 1 Si": 1}, "bonds_to_the_slab_Å": {"C–Rh": "2.29", "O–Rh": "2.28", "O–Si": "1.70 to 1.79"}, "to_the_nearest_other_copy_Å": "2.84 to 3.25", "mean_bader_charge_e": -1.07, "work_function_eV": 3.99, "largest_move_of_a_slab_atom_Å": 0.25, "structure_Å": "C 7.73 5.27 3.72; C 8.18 4.22 2.73; O 8.54 4.60 1.61; C 8.21 2.86 3.23; C 9.07 1.85 2.90; C 9.10 0.58 3.69; O 10.04 1.93 1.97; C -0.42 12.20 2.73; C 0.35 10.94 2.57; O 1.44 11.00 1.83; C 0.00 9.77 3.23; C 0.49 8.45 3.04; C 0.62 7.56 4.23; O 0.84 7.92 1.91; C 4.09 9.12 2.14; C 4.75 7.81 1.73; O 6.17 8.01 1.81; C 4.19 6.70 2.52; C 4.61 5.41 2.69; C 4.13 4.55 3.81; O 5.47 4.79 1.87; C 1.00 3.86 2.75; C 1.31 2.43 2.44; O 2.48 2.21 1.86; C 0.39 1.44 2.76; C 0.42 0.07 2.45; C -0.80 -0.74 2.61; O 1.45 -0.52 1.87; C -1.95 5.04 4.28; C -2.15 5.86 3.03; O -1.91 5.14 1.93; C -2.61 7.14 3.00; C -2.94 7.92 4.19; C -3.96 9.01 3.98; O -2.44 7.72 5.31"}}, {"copies": 8, "per_nm²": 5.1, "mean_of_all_copies_eV": {"rev-vdW-DF2": 4.63, "r²SCAN+rVV10": 5.2, "optB88-vdW": 4.27, "RPBE": 6.89}, "in_rev-vdW-DF2": {"copies_by_their_bonds": {"O to 1 Si": 6, "O to 1 Rh and 1 Si; O to 1 Si": 2}, "bonds_to_the_slab_Å": {"O–Rh": "2.19 to 2.39", "O–Si": "1.68 to 1.82"}, "to_the_nearest_other_copy_Å": "2.54 to 3.10", "mean_bader_charge_e": -0.87, "work_function_eV": 4.04, "largest_move_of_a_slab_atom_Å": 1.05, "structure_Å": "C 8.87 7.79 2.31; C 7.58 8.28 2.88; O 6.54 8.42 2.03; C 7.53 8.52 4.22; C 6.49 9.06 5.06; C 6.77 9.11 6.56; O 5.41 9.52 4.66; C 2.27 5.64 2.25; C 0.84 5.93 2.17; O 0.46 6.72 1.13; C -0.12 5.44 3.04; C -1.50 5.41 2.94; C -2.35 5.14 4.14; O -2.18 5.55 1.82; C 5.73 1.83 3.20; C 4.35 2.10 2.77; O 4.11 1.92 1.49; C 3.31 2.38 3.64; C 2.01 2.55 3.19; C 0.90 2.67 4.19; O 1.67 2.58 1.92; C 4.01 10.72 2.23; C 2.72 11.17 2.82; O 1.74 11.44 1.96; C 2.60 11.20 4.19; C 1.45 11.20 5.05; C 1.73 11.05 6.54; O 0.26 11.28 4.69; C -1.65 10.63 2.11; C -2.96 10.90 2.77; O -4.04 10.97 1.97; C -2.98 11.07 4.13; C -4.06 11.38 5.03; C -3.64 11.54 6.49; O -5.25 11.54 4.72; C 2.99 8.05 3.96; C 1.54 8.28 3.70; O 1.19 8.75 2.48; C 0.64 8.10 4.71; C -0.80 8.20 4.65; C -1.52 8.31 5.99; O -1.44 8.15 3.60; C 7.69 4.49 2.16; C 6.40 4.87 2.79; O 5.32 4.90 1.98; C 6.35 5.10 4.14; C 5.23 5.24 5.04; C 5.62 5.46 6.50; O 4.04 5.12 4.74; C 12.11 0.90 2.22; C 10.88 1.49 2.80; O 9.98 1.99 1.94; C 10.70 1.50 4.16; C 9.58 2.01 4.93; C 9.72 1.80 6.44; O 8.61 2.62 4.48"}}], "denser_layers": "With 9 copies PET-MAD's relaxations left no such layer: two copies came within bonding distance (23 starts); one of the slab's atoms left its site (7 starts); a copy rose out of contact with the slab (2 starts). DFT didn't try that count. So the last row is where the search ended, and a real layer may saturate before or after it.", "whether_the_methods_agree_on_further_copies": {"margin_eV": 0.05, "on_each_member's_sign": {"agree": 5, "disagree": 0}, "on_each_pair's_order": {"agree": 4, "disagree": 4, "too_close_to_tell": 2}}, "doubts": ["Some of these results are doubtful; see the notes after them."], "notes_on_the_results": {"doubts": ["With 8 in the cell, atoms of the slab move by up to 1.1 Å, which the listed structures don't show. So those energies include a lifting of atoms or a rebuilding of the face, which wasn't searched for itself. They can lie several eV a cell above the lowest, so no further copy's energy is listed between such a row and the next."]}, "run_times": ["a search for a fragment's layers with the learned potential PET-MAD (264 atoms): 9,758 s on 16 vCPUs (AMD EPYC).", "anneals by molecular dynamics, and relaxations with a learned potential, and not DFT, 6 runs (110 to 208 atoms): 59 to 145 s each on one shared H100.", "relaxations with a learned potential, and not DFT, 6 runs (110 to 208 atoms): 1 to 2 s each on one shared H100.", "rev-vdW-DF2 relaxation of a slab in our DFT code, 26 runs (96 to 208 atoms): 34 to 886 s each on 16 vCPUs (AMD EPYC).", "rev-vdW-DF2 single point on a slab in our DFT code, with a search for lower electronic states, 8 runs (96 to 208 atoms): 38 to 663 s each on 16 vCPUs (AMD EPYC).", "r²SCAN+rVV10 single point on a slab in our DFT code, with a search for lower electronic states, 7 runs (96 to 208 atoms): 185 to 302 s each on 16 vCPUs (AMD EPYC, Intel Xeon).", "optB88-vdW single point on a slab in our DFT code, with a search for lower electronic states, 7 runs (96 to 208 atoms): 39 to 88 s each on 16 vCPUs (AMD EPYC).", "RPBE single point on a slab in our DFT code, with a search for lower electronic states, 7 runs (96 to 208 atoms): 37 to 62 s each on 16 vCPUs (AMD EPYC)."]}